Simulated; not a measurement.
{"formula": "TaMo2Te6", "space_group": "C2/m", "property": "band gap", "method": {"name": "HSE06, without phonons or spin–orbit coupling", "program": "dft", "known_error": "In our tests HSE06 left no gap in two magnets that are measured to have one of about 1 eV or more."}, "notes": ["The calculation keeps the crystal's symmetry, so it could miss a gap that needs orbitals or charges to order, or atoms to pair.", "Spin–orbit coupling, which is left out, can open a gap in a partly filled 4d or 5d shell.", "An atomic sphere holds only a third to three quarters of a 4d or 5d ion's spin."], "caution": "The crystal's structure or ground state is in some doubt; see the notes after the results.", "values": {"band_gap_eV": 0.0, "sizes_of_the_largest_moments_within_atomic_spheres_μB": {"Mo": 0.53}}, "structure": {"cell": {"a": 15.524, "b": 3.575, "c": 9.648, "beta": 117.17}, "sites": [["Ta", "2a", 0, 0, 0], ["Mo", "4i", 0.3643, 0, 0.7121], ["Te", "4i", 0.0111, 0, 0.3032], ["Te", "4i", 0.2929, 0, 0.3857], ["Te", "4i", 0.3535, 0, 0.9756]], "relaxed_in": "r²SCAN+rVV10", "starting_structure": "a calculated one from the Open Quantum Materials Database"}, "ground_state": {"method": "r²SCAN+rVV10", "program": "dft", "energy_above_hull_meV_per_atom": 60, "band_gap_eV": 0.0, "band_gap_with_spin_orbit_eV": 0.0, "magnetic_order": "antiferromagnetic", "kind_of_order_is_decided_in_this_method": false}, "notes_on_the_results": {"notes": ["The valence and conduction bands overlap, by at least 0.09 eV.", "The remaining notes are on the crystal's structure and ground state.", "The magnetic order is undecided, since the lowest states are too close to rank with confidence. Only some starts reach its moments, and DFT often gives such a metal moments that the real one lacks, so this one's may not be real."]}, "run_times": {"this_property": ["HSE06 single point with band energies, 2 runs (18 atoms, 36 k-points, bands at 13 k-points, spin-polarised): 3.2 to 3.5 min each on 32 vCPUs (AMD EPYC).", "PBEsol+U single point, 5 runs (18 atoms, 8 k-points, spin-polarised): 15 to 26 s each on 4 vCPUs (AMD EPYC), summing to 96 s.", "PBEsol+U search for the lowest filling of the orbitals (18 atoms, 8 k-points, spin-polarised, light settings): 59 s on 4 vCPUs (AMD EPYC).", "Together these used 3.7 vCPU-hours."]}}